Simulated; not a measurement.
{"material": "amorphous Zr₆₇Sc₂₁Hf₁₂ oxynitride with 49% N", "nominal_atomic_percent": {"Hf": 4.76, "N": 29.57, "O": 30.78, "Sc": 8.33, "Zr": 26.57}, "how_its_cells_were_made": "The learned potential PET-MAD-S 1.6 cooled 6 melts of about 99 atoms (starting temperature 3900 to 4400 K) at 87 to 290 K/ps, with its pressure corrected to DFT's, to 45% of their starting temperature, and then to 300 K in a few ps. VASP, in r²SCAN+rVV10 without spin, then relaxed each glass's atoms and volume at 0 K. Springs kept the hot anions from pairing. So fast a quench leaves more disorder than a real glass has, and the composition may really crystallise or unmix.", "cell": "Number 4 of 6. One cell's values scatter about the glass's.", "atoms_in_the_cell": {"Hf": 5, "N": 30, "O": 31, "Sc": 8, "Zr": 27}, "structure": {"method": "A learned potential's quench, last relaxed in r²SCAN+rVV10 by our DFT code.", "cubic_cell_side_angstrom": 10.922, "positions_angstrom": {"Hf": [[10.01, 9.03, 6.63], [8.05, 9.11, 9.69], [6.24, 9.66, 1.75], [0.15, 10.47, 0.98], [3.72, 1.07, 7.98]], "N": [[10.83, 2.46, 6.9], [8.05, 10.89, 8.6], [1.58, 9.76, 2.41], [3.11, 7.53, 9.98], [10.74, 6.19, 10.53], [7.53, 6.23, 3.22], [5.2, 4.92, 0.72], [8.19, 2.29, 7.29], [10.29, 4.14, 4.21], [7.58, 1.38, 4.92], [5.72, 1.7, 7.91], [2.16, 4.19, 2.91], [7.87, 2.7, 10.14], [7.41, 3.49, 2.8], [2.31, 4.6, 5.75], [10.34, 1.4, 4.51], [2.67, 10.21, 7.71], [10.57, 3.78, 1.29], [9.77, 7.2, 5.51], [2.47, 4.46, 0.07], [2.61, 2.04, 6.61], [2.13, 7.09, 2.16], [0.76, 8.28, 7.85], [4.79, 6.31, 4.69], [9.61, 9.07, 2.79], [10.09, 9.18, 10.61], [3.98, 7.62, 7.02], [1.62, 7.11, 4.91], [7.27, 0.39, 2.39], [4.29, 10.38, 1.76]], "O": [[8.85, 8.07, 8.04], [7.09, 7.34, 5.93], [5.16, 3.84, 6.0], [1.97, 1.53, 4.09], [6.86, 10.31, 10.87], [2.68, 1.9, 9.46], [10.43, 6.51, 2.5], [0.65, 9.66, 5.3], [0.15, 0.82, 10.17], [4.52, 1.14, 4.37], [5.64, 9.82, 6.87], [8.58, 9.85, 5.45], [5.02, 7.88, 1.38], [8.08, 5.24, 0.69], [6.47, 8.89, 3.72], [7.69, 4.63, 5.93], [2.56, 5.24, 8.39], [10.82, 3.36, 9.31], [3.57, 9.32, 4.73], [2.32, 1.84, 1.34], [2.07, 10.11, 10.82], [10.27, 1.02, 2.0], [4.81, 3.59, 3.37], [8.18, 5.06, 8.57], [10.9, 5.48, 7.45], [4.64, 10.78, 9.58], [5.2, 4.99, 8.45], [10.65, 10.84, 7.59], [5.18, 2.09, 0.58], [6.29, 8.1, 9.22], [7.65, 8.05, 0.73]], "Sc": [[1.49, 3.54, 7.59], [4.0, 5.51, 6.77], [2.96, 6.03, 3.79], [1.11, 2.59, 10.72], [6.48, 6.53, 1.37], [9.15, 2.78, 5.52], [9.58, 7.67, 0.97], [3.6, 0.67, 0.2]], "Zr": [[0.85, 0.94, 5.92], [6.25, 4.9, 4.36], [6.65, 3.62, 7.62], [3.33, 3.0, 4.88], [8.97, 0.15, 3.59], [9.08, 4.77, 2.66], [6.29, 1.73, 3.48], [8.48, 6.34, 7.0], [4.61, 8.83, 8.61], [9.41, 4.58, 10.16], [1.06, 10.02, 9.0], [9.66, 1.66, 8.5], [0.64, 8.24, 3.43], [6.61, 1.04, 9.75], [3.16, 10.79, 3.42], [3.63, 3.56, 1.55], [8.3, 7.92, 4.12], [5.33, 8.26, 5.39], [0.39, 5.52, 5.45], [1.07, 5.43, 1.32], [2.29, 8.61, 6.31], [7.09, 0.44, 6.72], [3.97, 5.58, 10.0], [1.09, 6.59, 8.95], [0.41, 2.59, 3.03], [3.09, 8.5, 1.04], [6.76, 3.49, 0.8]]}}, "density": {"method": "The volume that VASP's r²SCAN+rVV10 gave after the learned potential's quench.", "known_error": "It was 4% from the measured density (root mean square) in 45 oxide glasses and dense films.", "g_per_cm3": 5.9}, "thermal_conductivity": {"method": "Calculated by the harmonic theory of Allen and Feldman, in r²SCAN+rVV10 without spin, by our plane-wave PAW DFT code. That relaxed the cell's atoms again at its volume, to 0.003 eV/Å, and found its force constants by perturbation theory, at 500 eV and Γ. They were interpolated to 4×4×4 wavevectors, with the long-ranged forces of the Born charges. A mode's diffusivity sums its couplings to the others by the heat flux, and we gave that sum's delta function a Gaussian's standard deviation of 1.1 meV, which is four spacings of the lower half of the modes. The modes have Bose–Einstein statistics, and the structure is frozen at every temperature. Anharmonicity, the long free paths of sound waves, any electrons' heat and a film's interfaces are left out.", "known_error": "It usually reads low, and it failed its check on films. For about 55 bulk oxide glasses at room temperature, it gave a median 0.8 of the measured value, and 0.65 to 1.1 for eight in ten. About a quarter of those were measured as diffusivities, which we multiplied by our own heat capacities. For 19 oxide and nitride films the median was 0.8 too, but that range was 0.5 to 1.6, and it predicted the changes between one laboratory's films no better than assuming none. In–Zn and In–Ga–Zn oxides read 0.45 to 0.75, and no oxide of Hf or Zr could be checked. Other temperatures are nearly unchecked, and the cold values can be much lower still, as Si₃N₄'s was at 100 K.", "at_300_k_w_per_m_k": 0.986, "along_x_y_and_z_at_300_k_w_per_m_k": [1.01, 0.966, 0.979], "by_temperature_w_per_m_k": {"100 K": 0.487, "150 K": 0.683, "200 K": 0.822, "250 K": 0.918, "300 K": 0.986, "400 K": 1.07, "500 K": 1.11, "600 K": 1.14}}, "dielectric_response": {"method": "Perturbation theory in r²SCAN+rVV10 by our DFT code, on a shifted 2×2×2 mesh, with the ions' part from the harmonic modes at Γ. One soft mode can dominate that part in a cell.", "known_error": "These weren't themselves checked against measurements. In 356 oxide cells both constants were a median 2% above those of a method in VASP, whose static constant erred by about 25% against measured oxides. That one was 1.6 to 1.8 times too high for five of nine films with much La or Zr, and only 0.4 to 0.6 of the four highest measured constants, those of Nb₂O₅, SrTa₂O₆, LaLuO₃ and a bismuth borate.", "electronic_dielectric_constant": 6.31, "static_dielectric_constant": 30.7, "mean_born_charges_e": {"Hf": 5.22, "N": -3.44, "O": -2.85, "Sc": 3.71, "Zr": 5.02}}, "notes_on_the_results": {"remarks": ["2 of the 6 melts showed Bragg peaks at first, and ended amorphous only when cooled again, faster."]}, "run_times": ["r²SCAN+rVV10 relaxation, perturbation theory with a field and Allen–Feldman sums in our DFT code (101 atoms): 633 s on 16 vCPUs (AMD EPYC)."]}